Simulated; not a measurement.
{"formula": "Ni3S4", "space_group": "Fd-3m", "property": "relaxed structure and ground state", "method": {"name": "r²SCAN", "program": "dft", "in_general": "The crystal is relaxed with density functional theory in a plane-wave PAW code, using r²SCAN, a meta-GGA functional, with spin. DFT starts from a learned potential's guess (PET-MAD or PET-OMat) where that lies near the starting structure, and from the starting structure too where the guess goes far. A few collinear magnetic orders are tried wherever a moment survives, and the relaxation keeps the starting symmetry unless such an order lowers it. All this is at 0 K, for perfectly ordered crystals, without zero-point energy, spin–orbit coupling, a Hubbard U or long-range dispersion forces.", "caveats": ["In our tests r²SCAN made most magnetic metals' net moments too large, a few by over half. A weak moment can be several times too large, and even a large one may not be real.", "The ground state's runs didn't search the filling of the open d or f shell, so a state of lower energy, perhaps with a gap, may have been missed."]}, "notes": ["In our tests r²SCAN made most magnetic metals' net moments too large, a few by over half. A weak moment can be several times too large, and even a large one may not be real."], "structure": {"origin_choice": 2, "cell": {"a": 9.42}, "sites": [["Ni", "8a", 0.125, 0.125, 0.125], ["Ni", "16d", 0.5, 0.5, 0.5], ["S", "32e", 0.2582, 0.2582, 0.2582]], "relaxed_in": "r²SCAN", "starting_structure": "a measured one from the Crystallography Open Database", "before_relaxation": {"space_group": "Fd-3m", "origin_choice": 2, "cell": {"a": 9.457}, "sites": [["Ni", "8a", 0.125, 0.125, 0.125], ["Ni", "16d", 0.5, 0.5, 0.5], ["S", "32e", 0.26, 0.26, 0.26]]}}, "values": {"volume_Å3_per_atom": 14.93, "density_g_per_cm3": 4.84, "formation_energy_eV_per_atom": -0.484, "cohesive_energy_eV_per_atom": 4.17, "band_gap_eV": 0.0, "magnetic_order": "ferrimagnetic", "net_spin_moment_μB_per_formula_unit": 0.25, "largest_atomic_spin_moment_μB": 0.47}, "measured": ["Measured at an unlisted temperature: a = 9.457 Å (Arkiv for Mineralogi och Geologi 24, 1, 1947; COD 9009863). Cells that old were often given in kX units, and so may be 0.2% too short. The relaxed volume is 1.2% smaller. In the measured cell, the relaxed fractional coordinates put every atom within 0.03 Å of its measured place."], "notes_on_the_results": {"notes": ["Relaxed Ni₃S₄: space group Fd-3m, 14 atoms in the primitive cell, 14.93 Å³ per atom, 4.84 g/cm³", "Neighbours: Ni1 has 4 S at 2.17 Å [NiS₄ tetrahedron]. Ni2 has 6 S at 2.28 Å [NiS₆ octahedron, angles 86 to 94°]. S has 4 Ni (1 at 2.17 and 3 at 2.28 Å). The shortest Ni–Ni distance is 3.33 Å.", "Formation energy: −0.484 eV per atom, from ferromagnetic fcc Ni (space group Fm-3m) and orthorhombic S₈ (space group Fddd).", "Cohesive energy: 4.17 eV per atom, from free atoms. The elements' own are Ni 4.65, S 2.95. The calculated values leave out spin–orbit coupling, which lowers the cohesive energy of this crystal by 0.05 eV per atom, to 4.12. That estimate has only the changes in the elements' own cohesive energies.", "Magnetism: ferrimagnetic, with a net moment of 0.25 μB per formula unit (μ₀M = 0.027 T). Spins are parallel out to 3.33 Å, and opposed in all of the Ni1–Ni2 pairs at 3.91 Å and in none of the Ni1–Ni1 pairs at 4.08 Å. The moments within atomic spheres, whose radii are about 0.4 of each atom's shortest bond and so grow with it, are Ni1 −0.47, Ni2 0.41 μB. DFT often gives a metal weak moments that the real one lacks, so these may not be real.", "This is the lowest state found from 11 collinear starts. On the structure relaxed from parallel spins, rougher runs with fewer k-points give the states these energies in meV per Ni, by the share of Ni1–Ni2 pairs that are opposed: this order (all at 3.91 Å), 0; no moments, +9.7. Some spins of a parallel start turned over by themselves, so there is no relaxed parallel state to compare with.", "Band gap (r²SCAN): none, so it is a metal. The density of states at the Fermi level, averaged over about 0.1 eV, is 0.41 per eV per atom. Its spin polarisation is 60%, in favour of the majority spin."]}, "run_times": {"this_calculation": ["r²SCAN single point, 6 runs: from 8 s (14 atoms, 4×4×4 k-mesh, spin-polarised) to 85 s (28 atoms, 108 k-points, spin-polarised, light settings) on 4 vCPUs, summing to 2.6 min.", "r²SCAN single point (28 atoms, 108 k-points, spin-polarised, light settings): 4 s on one H100 GPU.", "r²SCAN relaxation (14 atoms, 6×6×6 k-mesh, spin-polarised, 5 steps): 27 s on 4 vCPUs (Intel Xeon 6975P-C).", "r²SCAN single point, 5 runs (14 atoms, 6×6×6 k-mesh, spin-polarised, light settings): 28 s to 6.9 min each on 4 vCPUs, summing to 14 min.", "r²SCAN single point (14 atoms, 6×6×6 k-mesh, spin-polarised, light settings): 18 s on 16 vCPUs (AMD EPYC).", "r²SCAN single point with band energies (14 atoms, 432 k-points, bands at 45 k-points, spin-polarised): 52 s on 4 vCPUs (Intel Xeon Platinum 8375C).", "Together these used 76 vCPU-minutes and 4 s of an H100."]}}